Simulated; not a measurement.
{"formula": "Ag2Cu2TeO6", "space_group": "C2/m", "property": "dielectric response", "method": {"name": "r²SCAN finite displacements for the vibrations and the Born charges, by forces and Berry phases, and HSE06 perturbation theory for the electronic permittivity, at 0 K, in its magnetic order and averaged over that order's domains", "program": "dft", "known_error": "In our tests of this method on magnetic insulators in which HSE06 gave a value, most of them with a U, the electronic permittivity was typically 5% from the measured one (12 crystals, whose mean errors reached 10%), and the static one typically 7% (15, many measured at room temperature, whose mean errors reached 21%)."}, "notes": ["Perturbation theory here doesn't take r²SCAN with spin, so the electronic permittivity is HSE06's, on the same structure.", "The indices and the reflectance, at normal incidence, hold well below the gap and above the vibrations, and the polarisability is by Clausius and Mossotti's relation. A single permittivity is a mean over directions, and the single index and the reflectance follow from the mean electronic permittivity. The principal indices are listed lowest first, and the birefringence is their spread.", "Tensors have x along a and y in the plane of a and b, and a Born tensor is that of the atom at its site's listed position, with a row for each direction of the field. An element's sites are numbered in the structure's order.", "The listed frequencies are harmonic, at Γ and transverse, with each degenerate set given once. Stability away from Γ wasn't calculated.", "The values leave out spin–orbit coupling.", "The remaining notes are on the crystal's structure and ground state.", "r²SCAN binds monovalent Cu in oxides too weakly against divalent Cu and the metal, by about 0.1 eV for each Cu atom in our test against measurement. So it makes Cu₂O unstable against CuO and Cu, though the real one is stable.", "r²SCAN can choose the wrong magnetic order, or give one to a crystal that really has none."], "caution": "Some of these results are doubtful; see the notes after them.", "structure": {"cell": {"a": 5.617, "b": 8.763, "c": 6.17, "beta": 83.73}, "sites": [["Ag", "4g", 0, 0.1716, 0], ["Cu", "4h", 0, 0.336, 0.5], ["Te", "2c", 0, 0, 0.5], ["O", "4i", 0.2973, 0, 0.6391], ["O", "8j", 0.1319, 0.1645, 0.3132]], "relaxed_in": "r²SCAN", "starting_structure": "a calculated one, made by putting other elements into a structure from the Materials Project or the Crystallography Open Database and relaxing it with the learned potential PET-OMat"}, "values": {"static_permittivity": 9.35, "electronic_permittivity": 4.05, "ionic_permittivity": 5.3, "refractive_index": 2.01, "principal_refractive_indices": [1.947, 1.982, 2.103], "birefringence": 0.156, "reflectance_below_the_gap": 0.113, "electronic_polarisability_Å3_per_formula_unit": 18.2, "static_permittivity_tensor": [[11.7, 0, -0.22], [0, 9.02, 0], [-0.22, 0, 7.36]], "electronic_permittivity_tensor": [[3.9, 0, -0.06], [0, 4.42, 0], [-0.06, 0, 3.83]], "born_charges_e": [{"site": "Ag", "mean": 1.13, "tensor": [[0.82, 0, 0.02], [0, 0.73, 0], [0.16, 0, 1.85]]}, {"site": "Cu", "mean": 1.98, "tensor": [[2.08, 0, 0.05], [0, 2.77, 0], [-0.06, 0, 1.08]]}, {"site": "Te", "mean": 4.9, "tensor": [[5.44, 0, 1.12], [0, 5.72, 0], [-0.42, 0, 3.54]]}, {"site": "O1", "mean": -1.97, "tensor": [[-2.63, 0, 0], [0, -2.18, 0], [-0.02, 0, -1.09]]}, {"site": "O2", "mean": -1.8, "tensor": [[-1.5, -0.23, -0.32], [-0.17, -2.09, 0.02], [0.07, 0.16, -1.8]]}], "infrared_active_frequencies_cm-1": [44, 64, 110, 208, 236, 293, 346, 351, 385, 419, 474, 478, 550, 601, 628], "permittivity_that_each_adds": [0.69, 0.29, 1.24, 0.31, 0.14, 0.03, 0.03, 0.01, 0.79, 0.97, 0.17, 0.19, 0.17, 0.21, 0.06], "other_optical_frequencies_cm-1": [57, 81, 94, 136, 158, 260, 293, 339, 357, 453, 494, 509, 575, 577, 645], "highest_polar_longitudinal_frequency_cm-1": 660}, "ground_state": {"method": "r²SCAN", "program": "dft", "energy_above_hull_meV_per_atom": 11, "magnetic_order": "antiferromagnetic"}, "notes_on_the_results": {"notes": ["Of the 5.30 that the ions add to the mean permittivity, 1.24 comes from the vibration at 110 cm⁻¹ (kinetic energy 68% Cu, 12% Te and 11% Ag), 0.97 from that at 419 cm⁻¹ (80% O and 14% Te) and 0.79 from that at 385 cm⁻¹ (67% O, 19% Te and 10% Ag). The lowest vibration that adds 0.1 or more is at 44 cm⁻¹ (61% Ag, 17% Cu and 15% Te), and adds 0.69. The polar vibrations' mean frequency, weighted by what each adds and taken over inverse squares, is 98 cm⁻¹.", "The lowest optical vibration's kinetic energy is 61% Ag, 17% Cu and 15% Te, and the highest one's 100% O.", "Where the gap without exact exchange is narrow or closed, as it is here, HSE06's electronic permittivity can be far off.", "The structure's symmetry forbids piezoelectricity.", "For comparison, the crystal was relaxed again and calculated wholly in PBEsol, with a U of 7 eV on Cu. Its volume there is 0.7% larger. Its gap on the k-mesh is then 0.96 eV. That gives a mean electronic permittivity of 5.59 and a static one of 10.5, with the lowest vibration at 53 cm⁻¹. That relaxation, and any run in PBEsol with phonons or Berry phases, count in this record's times, but not in its values.", "The remaining notes are on the crystal's structure and ground state.", "Without a U, the gap in r²SCAN of a compound with moments on an open d shell can be several times too narrow."]}, "run_times": {"this_property": ["r²SCAN finite-difference Γ-point phonons with their ground state (22 atoms, 72 k-points, spin-polarised): 11 min on 16 vCPUs (AMD EPYC).", "r²SCAN single point with Berry-phase polarisation, 34 runs (22 atoms, 175 k-points, spin-polarised): 30 s to 1.8 min each on 16 vCPUs (AMD EPYC), summing to 47 min.", "HSE06 single point (22 atoms, 36 k-points, spin-polarised): 60 s on 16 vCPUs (AMD EPYC).", "HSE06 DFPT permittivity and Born charges with their ground state (22 atoms, 36 k-points, further k-points of its own for the field's response, spin-polarised): 13 min on 32 vCPUs (AMD EPYC).", "PBEsol+U single point, 4 runs (22 atoms, spin-polarised): from 10 s (40 k-points) to 27 s (192 k-points) on 16 vCPUs (AMD EPYC), summing to 73 s.", "PBEsol+U single point, 2 runs (22 atoms, 24 k-points, spin-polarised, light settings): 13 to 14 s each on 4 vCPUs (AMD EPYC).", "PBEsol+U search for the lowest filling of the orbitals, 2 runs (22 atoms, 12 k-points, spin-polarised, light settings): 10 to 30 s each on 4 vCPUs (AMD EPYC).", "PBEsol+U relaxation (22 atoms, 72 k-points, spin-polarised, 8 steps): 46 s on 16 vCPUs (AMD EPYC).", "PBEsol+U single point with band energies, 3 runs (22 atoms, 140 k-points, spin-polarised): from 17 s (bands at 22 k-points) to 49 s (bands at 239 k-points) on 16 vCPUs (AMD EPYC), summing to 85 s.", "PBEsol+U DFPT Γ-point phonons, permittivity and Born charges with their ground state (22 atoms, 90 k-points, further k-points of its own for the field's response, spin-polarised): 4.8 min on 16 vCPUs (AMD EPYC).", "Together these used 25 vCPU-hours."]}}